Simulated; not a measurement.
{"formula": "SmZnPO", "space_group": "R-3m", "property": "refractive index and optical absorption", "method": {"name": "r²SCAN by independent particles, moved to HSE06's gap, without excitons, local fields, phonons or spin–orbit coupling", "program": "our DFT code"}, "notes": ["The 4f electrons of Sm are held in the core, so every transition from or to them is missing, and the real crystal can absorb light below these onsets.", "The onsets share the error of HSE06's gap. In our tests on six semiconductors with 4f electrons in the core, HSE06's gap was narrower than the measured one, mostly an edge of absorption, by 0.35 eV on average and by up to 0.6.", "Coordinates of k are in the reciprocal axes of the conventional cell.", "The remaining notes are on the crystal's structure and ground state.", "Sm is calculated as trivalent, with its 4f electrons held in the core, so their moment and levels are left out. Its PAW file is pslibrary's, regenerated with an added f projector that was set by agreement with VASP.", "The gap in r²SCAN is typically 20 to 30% too narrow, by our tests."], "caution": "The crystal's structure or ground state is in some doubt; see the notes after the results.", "values": {"refractive_index_at_long_wavelengths": 2.77, "electronic_permittivity": 7.66, "refractive_index_at_589_nm": 3.01, "refractive_index_at_589_nm_by_polarisation": {"across c": 3.01, "along c": 2.99}, "birefringence_at_long_wavelengths": 0.006, "birefringence_at_589_nm": 0.017, "abbe_number": null, "onset_of_direct_absorption_at_1_per_μm_eV": 2.7, "onset_above_band_gap_eV": 0.67, "onset_of_direct_absorption_at_10_per_μm_eV": 3.31, "direct_absorption_at_589_nm_per_μm": 0, "efficiency_of_an_ideal_solar_cell_0.5_μm_thick_by_direct_absorption_percent": 8.1}, "structure": {"cell": {"a": 3.936, "c": 30.774}, "sites": [["Sm", "6c", 0, 0, 0.1192], ["Zn", "6c", 0, 0, 0.3038], ["P", "6c", 0, 0, 0.3863], ["O", "6c", 0, 0, 0.1947]], "relaxed_in": "r²SCAN", "starting_structure": "a calculated one from the Materials Project"}, "ground_state": {"method": "r²SCAN", "program": "our DFT code", "energy_above_hull_meV_per_atom": 0, "magnetic_order_without_4f_moments": "none"}, "notes_on_the_results": {"notes": ["Every transition is moved up by 0.48 eV, which makes the least direct gap 2.18 eV, as in HSE06. The band gap in HSE06 is 2.03 eV, and without phonons nothing is absorbed between the two.", "The transition across r²SCAN's least direct gap, at the zone-boundary point k = (0, 0, 1.5), is forbidden or nearly so: its Kane energy 2|p|²/m is under 0.01 eV. The first transition at that point whose mean Kane energy is 1 eV or more lies 0.62 eV higher.", "Direct absorption that is under 1 per μm, but can still matter in a thick piece, begins at the least direct gap of 2.18 eV.", "Some polarisation reaches 1 per μm at 2.63 eV, and at 3.03 eV all of them do, a spread of 0.40 eV. By axis, it is first reached at 2.63 eV across c and 3.03 eV along c.", "Up to 9 eV, the mean ε₂, smoothed, has peaks of 14 at 5.0 eV and 13 at 5.9 eV.", "The mean index rises by 0.2317 from 656 to 486 nm, for an Abbe number of 8.7, which doesn't count, since the crystal absorbs at or near those wavelengths.", "Sunlight (AM1.5G) offers 14.0 mA/cm² above the band gap of 2.03 eV, of which a film 500 nm thick on a mirror, with no reflection at its front, absorbs 5.2 by direct transitions. With only the radiative loss of a perfect absorber with that gap, a film's efficiency would be 8.1%.", "The remaining notes are on the crystal's structure and ground state.", "Learned potentials relaxed some other structures of this formula and put them higher, and DFT didn't calculate them, so one may still be lower."], "on_the_method": {"known_error": "We have no test with 4f electrons held in the core, and in our tests on 54 other crystals with direct gaps over 1.2 eV, it missed the refractive index measured below the gap by 3% on average."}}, "run_times": {"this_property": ["Our DFT code, HSE06 single point with band energies (8 atoms, 121 k-points, bands at 4 k-points): 80 s on 16 vCPUs (AMD EPYC).", "Our DFT code, r²SCAN single point with independent-particle optics, 2 runs (8 atoms, 121 k-points): 7 s (1 k-point for the optics, 23 empty bands) and 49 s (39 empty bands) on 4 vCPUs (AMD EPYC).", "Together these used 25 vCPU-minutes."]}}